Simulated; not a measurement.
{"material": "amorphous Sb₁₁Se₈₉", "family": "infrared chalcogenide glasses", "design": {"base": "Se", "second": "Sb", "second_percent": 11, "third": null, "third_percent": 0, "fourth": null, "fourth_percent": 0}, "nominal_atomic_percent": {"Sb": 11.0, "Se": 89.0}, "method": "One cell of this glass. A learned potential (a NEP) made a melt of about 100 atoms at 1400 K. The DFT code then cooled it on r²SCAN+rVV10's own forces, from 1200 to 300 K at 14 K/ps under 0.3 GPa, at Γ, with large-core PAW datasets, a cutoff of 300 eV, a smearing of 0.15 eV, steps of 10 fs and a loose convergence of the electrons. It then relaxed the atoms and the volume at 0 K, with its usual datasets. One cell's values scatter about the glass's. The load was chosen to bring six trial glasses near their measured densities when a learned potential cooled them. So fast a quench leaves more disorder than a real glass has, and the composition may really crystallise or unmix. The DFT code calculated the cells in r²SCAN+rVV10 at Γ, without spin. A cell counts as relaxed if no force is over 0.15 eV/Å. A learned potential proposes how the ions follow a strain or a field, and directions in which it slides are pinned. That can leave one cell's modulus a fifth too high. The moduli are Voigt's averages, an upper bound. Neighbours are counted within 0.4 Å of the sum of their covalent radii but not across four-membered rings, and their means are over the atoms. The mean bond length averages each kind of bond's median. The formation energy is from the elements' crystals, in the same build and at the same cutoff but on their own k-meshes, with no correction. The electrons' responses are plain r²SCAN's. ε∞ and the Born charges are by perturbation theory, on a shifted 2×2×2 mesh. The spectrum is the DFT code's, of independent electrons on a 2×2×2 mesh, with the empty bands raised by HSE06's shift. Tauc's line is fitted where α is 100,000 to 400,000 per cm. The index is at 1550 nm, from that spectrum alone. The index leaves out the defects' absorption, below the Tauc gap or under 0.25 eV in r²SCAN. From that cut up to the foot of the range of Tauc's fit, or to 0.2 eV above the cut if that is higher, ε₂ is capped by a curve of Tauc's form, (1 − cut/E)², which is scaled to meet the spectrum there, so that ε₂ falls to zero with no step. That shape is a choice. The cut, and the share of ε₂ that the cap keeps, are the whole glass's. A nearly gapless cell's index can be a fifth from the others'.", "check_against_measurements": "None of these values has been checked against measurements.", "atoms_in_the_cell": {"Sb": 10, "Se": 88}, "density_g_per_cm3": 4.239, "youngs_modulus_gpa": null, "mean_coordination": 2.102, "mean_bond_length_angstrom": 2.43, "formation_energy_ev_per_atom": 0.019, "static_dielectric_constant": 8.352, "refractive_index": 2.575, "tauc_gap_ev": 1.75, "bulk_modulus_gpa": null, "shear_modulus_gpa": null, "electronic_dielectric_constant": 6.809, "hse06_gap_between_levels_at_gamma_ev": 1.923, "failures": [], "structure_relaxed_by_dft": {"cubic_cell_side_angstrom": 14.734, "positions_angstrom": {"Sb": [[13.183, 0.103, 7.254], [7.879, 4.045, 6.536], [9.546, 6.854, 8.219], [2.075, 1.86, 11.43], [11.05, 11.749, 9.309], [7.155, 1.047, 8.687], [8.438, 6.414, 12.4], [11.804, 13.234, 1.56], [3.582, 13.702, 6.359], [8.157, 6.307, 3.075]], "Se": [[2.31, 4.378, 10.894], [14.431, 11.782, 5.464], [14.706, 9.86, 9.653], [3.164, 0.9, 9.244], [12.32, 14.645, 11.133], [4.384, 1.447, 12.552], [8.76, 1.606, 6.678], [12.922, 10.92, 1.867], [12.143, 3.801, 7.696], [1.056, 1.477, 5.447], [4.257, 4.777, 2.133], [6.884, 9.758, 12.369], [8.99, 13.557, 3.903], [5.127, 5.635, 7.992], [10.733, 6.846, 5.884], [4.083, 2.7, 14.546], [14.085, 14.519, 1.683], [0.293, 8.361, 7.831], [3.028, 13.446, 10.111], [3.57, 5.963, 0.209], [10.953, 4.316, 1.887], [9.185, 10.86, 1.604], [3.278, 11.971, 4.414], [1.139, 12.852, 3.954], [8.646, 8.742, 11.167], [9.058, 1.324, 1.186], [2.294, 5.509, 5.169], [13.053, 12.435, 10.868], [11.654, 7.47, 9.632], [6.039, 7.252, 4.268], [14.449, 4.401, 13.58], [2.257, 7.227, 8.372], [11.437, 5.512, 10.978], [4.839, 8.877, 11.709], [3.365, 14.351, 1.929], [7.293, 5.273, 0.831], [3.339, 1.19, 5.005], [1.791, 9.058, 1.61], [11.048, 4.485, 5.73], [7.103, 0.54, 0.136], [1.897, 11.176, 12.402], [11.317, 13.28, 4.12], [0.941, 2.686, 7.522], [3.836, 8.229, 0.758], [13.722, 1.079, 9.645], [1.529, 8.875, 12.759], [10.905, 13.784, 7.731], [1.418, 12.347, 14.342], [7.092, 7.366, 14.422], [10.939, 6.288, 13.139], [14.344, 4.603, 7.3], [6.426, 5.867, 9.98], [4.06, 10.114, 9.841], [5.416, 3.446, 7.216], [1.848, 8.974, 3.949], [5.767, 9.435, 3.438], [4.983, 13.082, 11.356], [6.524, 12.256, 9.75], [0.016, 4.87, 11.302], [13.03, 7.299, 0.902], [8.296, 13.78, 9.906], [7.383, 10.733, 4.509], [2.347, 4.081, 3.306], [0.645, 7.084, 4.635], [14.173, 8.715, 11.625], [8.619, 9.247, 7.795], [5.607, 4.054, 11.308], [9.951, 9.364, 14.683], [0.072, 12.814, 7.549], [12.123, 10.069, 7.579], [8.597, 1.104, 3.495], [7.341, 4.035, 3.988], [10.175, 10.07, 6.222], [12.329, 6.059, 2.746], [7.087, 11.559, 0.774], [13.42, 10.545, 14.342], [11.254, 10.726, 13.33], [8.756, 2.764, 9.818], [0.301, 6.234, 0.236], [6.165, 13.836, 6.09], [6.559, 11.549, 6.577], [7.645, 13.205, 13.916], [12.068, 2.419, 2.584], [7.652, 2.958, 11.864], [13.346, 1.745, 0.663], [3.724, 12.794, 0.229], [2.371, 1.489, 0.865], [4.036, 8.717, 7.951]]}}, "notes_on_the_results": {"why_null": "Values of youngs_modulus_gpa, bulk_modulus_gpa and shear_modulus_gpa that aren't known to be sound are left out."}, "run_times": ["melt and quench on a learned NEP in LAMMPS, and an anneal on PET-MAD-S 1.6, of which only 4 hot melts are used here, 6 runs (97 to 104 atoms): 907 to 1,005 s each on 4 vCPUs (AMD EPYC).", "r²SCAN+rVV10 dynamics in the DFT code, for one of a quench's four stages, 16 runs (97 to 104 atoms): 2,729 to 6,317 s each on 16 vCPUs (Intel Xeon).", "r²SCAN+rVV10 relaxation, 4 runs (97 to 104 atoms): 154 to 440 s each on 8 vCPUs (AMD EPYC, Intel Xeon).", "r²SCAN+rVV10 elastic constants in the DFT code, with the ions' moves proposed by the learned potential PET-MAD-S 1.6, 4 runs (97 to 104 atoms): 200 to 501 s each on 16 vCPUs (AMD EPYC, Intel Xeon).", "r²SCAN optical spectrum and HSE06 levels in the DFT code, 4 runs (97 to 104 atoms): 243 to 378 s each on 16 vCPUs (Intel Xeon).", "r²SCAN response to a field in the DFT code, 4 runs (97 to 104 atoms): 387 to 1,143 s each on 16 vCPUs (AMD EPYC, Intel Xeon).", "r²SCAN+rVV10 force constants in the DFT code, along moves proposed by the learned potential PET-MAD-S 1.6, 4 runs (97 to 104 atoms): 132 to 204 s each on 16 vCPUs (AMD EPYC, Intel Xeon)."]}